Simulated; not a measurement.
{"title": "Diffusion of Ru through TiSi₂, by Ti vacancies", "series": ["Guests in TiSi₂, on the Ti site", "Ru in silicides, on a metal's site"], "method": "Plane-wave PAW DFT in our DFT code, in a neutral periodic cell of the ideal crystal, of fixed size, at 0 K, with no zero-point energy or spin–orbit coupling. The learned potential PET-OMat-S 1.0 proposed starting structures, and gives none of the values. r²SCAN relaxed them with quicker settings: a 2×2×2 k-mesh, a smearing of 0.2 eV, coarser grids, larger cores for a host's late metals, and plane waves that fade out around 390 eV. r²SCAN's energies are single points at those structures, on a 6×6×5 mesh (interpolated from a coarser one) with that cutoff at 450 eV and a search for lower electronic and magnetic states, and are extrapolated from a smearing of 0.1 eV to none. PBEsol, RPBE and optB86b-vdW gave single points on the coarse mesh, with spin only where r²SCAN has moments and with those structures stretched to each one's own lattice, and take r²SCAN's correction for the mesh.", "search": "The potential found 16 forms and tried 59 paths between them. r²SCAN then made 17 relaxations, screened the saddles that could matter by single points, and made 12 climbing-image elastic bands, from bent starts. No saddle's vibrations were calculated. The search allows one vacancy, within 5.8 Å of the guest, and at most one host atom on a wrong site, so it leaves out clusters of vacancies. This is diffusion through the perfect lattice, while in a real film grain boundaries are often much faster.", "definitions": "The migration barrier is the highest saddle of the lowest path found on which the guest can travel without end, over the defect's lowest form. The pair has to travel as a whole, so the vacancy must also get round the guest, or leave it and come back. A binding energy is positive where the two attract. The activation energies are the highest saddle over the lone guest on its site, with and without the cost of making the vacancy, and hold at low temperature while few guests are paired. But where a vacancy costs less than the binding energy, most guests on these sites are paired in equilibrium, so the one with equilibrium vacancies counts from the pair, and equals the migration barrier. Clusters aren't allowed for. A guest that prefers another sort of site has to pay that difference too. A removed host atom goes to a reservoir at either of two limits. Each is where the host meets that pure element (hexagonal close-packed Ti; diamond-cubic Si) or, if that comes first, where the other element's vacancies cost nothing. Each method has its own limits, which are named as in r²SCAN. These are outer bounds, which ignore antisites, the host's other compounds and any that the guest would form. A relaxation volume is by how much the defect would swell the crystal at a fixed shape (which the bulk modulus also assumes), and directions are on the conventional cell's three axes.", "known_errors": "Against measurements, the main method's activation energies with equilibrium vacancies, taken at a pure element's chemical potential or midway between the two and not at these records' narrower limits, were 51% off on average (2.25 eV, and at worst 101% too high, for Mo in MoSi₂) for 10 cases in TiC, ZrC, NbC, NiAl, MoSi₂, TiSi₂, CoSi₂ and TiN, and 9 were too high. That misses our mark for the values. The other functionals erred alike. The cell's size and the search's limits explain a part. The rest, which wasn't tested, is probably that real samples are off stoichiometry, and diffuse by clusters of defects or along boundaries. So diffusion in a real film may be many decades faster. The barrier wasn't checked apart from the other terms. In tests, a final mesh 1.6 times as dense moved 9 barriers by 0.01 eV on average (0.4% of their size, and 0.03 eV at most), and 21 vacancies' formation energies by 0.03 eV on average (1.4% of their size, and 0.13 eV at most). Cells of twice the size moved 14 barriers by 0.09 eV on average (3.0% of their size, and 0.39 eV at most), and 12 vacancies' formation energies by 0.07 eV on average (2.3% of their size, and 0.29 eV at most). VASP in our DFT code's place moved 7 barriers by 0.01 eV on average (0.3% of their size, and 0.02 eV at most), and 4 vacancies' formation energies by 0.01 eV on average (0.3% of their size, and 0.02 eV at most). The search can miss a lower path or form. Of 53 routes that a test searched again, twice as hard and with other potentials, 4 ended with a saddle or a resting form over 0.1 eV lower, and 2 with one that much higher, by up to 23% of the barrier. Binding energies are less sure in proportion. The denser mesh moved 7 of them by 0.03 eV on average (9% of their size, and 0.06 eV at most), and the larger cells moved 10 by 0.04 eV (10%, and 0.14 eV at most).", "doubts": ["Some of these results are doubtful; see the notes after them."], "host": {"name": "TiSi₂", "structure": "the C54 phase", "space_group": "Fddd (70)", "r²SCAN lattice constants, Å": [4.779, 8.227, 8.523], "r²SCAN bulk modulus, GPa": 151, "supercell": "96 sites, at least 11.85 Å from their images", "formation energy, eV per atom": {"r²SCAN": -0.53, "PBEsol": -0.67, "RPBE": -0.52, "optB86b-vdW": -0.55}, "r²SCAN mean Bader charges, e": {"Ti": 1.25, "Si": -0.62}, "r²SCAN chemical potentials, in eV from the pure elements'": {"Ti-rich": {"Ti": 0.0, "Si": -0.79}, "Si-rich": {"Ti": -1.59, "Si": 0.0}}}, "values": {"migration barrier, eV": {"r²SCAN": 4.27, "PBEsol": 4.27, "RPBE": 3.96, "optB86b-vdW": 4.1}, "vacancy's formation energy, eV": {"against pure Ti": {"r²SCAN": 4.16, "PBEsol": 4.15, "RPBE": 3.81, "optB86b-vdW": 3.96}, "Ti-rich": {"r²SCAN": 4.16, "PBEsol": 4.15, "RPBE": 3.81, "optB86b-vdW": 3.96}, "Si-rich": {"r²SCAN": 2.57, "PBEsol": 2.14, "RPBE": 2.26, "optB86b-vdW": 2.3}}, "activation energy with equilibrium vacancies, eV": {"Ti-rich": {"r²SCAN": 8.03, "PBEsol": 8.05, "RPBE": 7.41, "optB86b-vdW": 7.7}, "Si-rich": {"r²SCAN": 6.44, "PBEsol": 6.04, "RPBE": 5.86, "optB86b-vdW": 6.05}}, "binding energy of the lowest pair, eV": {"r²SCAN": 0.4, "PBEsol": 0.37, "RPBE": 0.36, "optB86b-vdW": 0.36}, "activation energy at a fixed concentration of vacancies, eV": {"r²SCAN": 3.87, "PBEsol": 3.9, "RPBE": 3.6, "optB86b-vdW": 3.75}, "r²SCAN binding energy of a pair 4.78 Å apart, partly with the quicker settings, eV": 0.04, "the path's highest hop that moves the guest": {"in which": "the guest moves 3.21 Å", "its top over the lowest pair, eV": {"r²SCAN": 4.11, "PBEsol": 4.24, "RPBE": 3.82, "optB86b-vdW": 3.93}}, "directions": "That barrier is for travel along [0 1 1] or any equivalent. A vacancy that goes further than 5.8 Å from the guest wasn't tried, and might open more directions at that barrier.", "migration barrier in all three dimensions (an upper bound), eV": {"r²SCAN": 4.58, "PBEsol": 4.93, "RPBE": 4.42, "optB86b-vdW": 4.58}, "agreement": "r²SCAN, PBEsol, RPBE and optB86b-vdW put the migration barrier from 3.96 to 4.27 eV, a spread of 7% of r²SCAN's value."}, "rates": {"about": "Each is log₁₀ of a rate in s⁻¹, as ν exp(−E/kT) with that functional's energy. ν is 6.1 THz, the frequency in a sine-shaped well of the limiting hop's r²SCAN height, length and mass. That leaves out the entropy and the number of equivalent hops, which can add two or more decades, and an error of 0.1 eV is 0.75 decades at 400 °C.", "one pair's passages over the highest saddle": {"100 °C": {"r²SCAN": -44.9, "PBEsol": -44.9, "RPBE": -40.7, "optB86b-vdW": -42.6}, "400 °C": {"r²SCAN": -19.2, "PBEsol": -19.2, "RPBE": -16.8, "optB86b-vdW": -17.9}, "800 °C": {"r²SCAN": -7.3, "PBEsol": -7.3, "RPBE": -5.8, "optB86b-vdW": -6.5}}}, "the lowest form, in r²SCAN": {"form": "The guest is on a site of Ti, 0.01 Å from its centre. Empty site: Ti (3.2 Å from the guest).", "guest's nearest atoms' distances, Å": {"Si": [2.5, 2.52, 2.52, 2.54, 2.68, 2.75, 2.76, 2.76, 2.76, 2.79], "Ti": [3.19, 3.21, 3.22]}, "guest's Bader charge, e": -0.71, "guest's Bader volume, Å³": 17.4, "guest's moment, μB": 0.0, "relaxation volume, Å³": -9.6, "atoms around the guest (x y z from it, Å)": "Si -1.17 -0.73 -2.09; Si -1.18 0.74 2.10; Si 1.22 -0.76 2.08; Si 1.20 0.76 -2.11; Si 0.10 -2.67 -0.09; Si -2.40 -1.36 0.02; Si 2.41 1.35 0.02; Si -2.40 1.37 -0.03; Si 2.35 -1.46 -0.10; Si 0.01 2.79 0.00; Ti -1.17 -2.08 2.12; Ti -1.18 2.07 -2.14; Ti 1.20 2.08 2.14"}, "the highest saddle, in r²SCAN": {"on a hop in which": "an atom of Ti moves 3.27 Å", "that atom's nearest atoms' distances, Å": {"Si": [2.38, 2.41, 2.43, 2.5, 2.9, 3.09]}, "guest's nearest atoms' distances, Å": {"Si": [2.51, 2.53, 2.54, 2.56, 2.59, 2.7, 2.75, 2.75, 2.77, 2.88], "Ti": [3.18, 3.18, 3.22, 3.24]}, "guest's Bader charge, e": -0.71, "guest's Bader volume, Å³": 17.1, "guest's moment, μB": 0.0, "relaxation volume, Å³": 0.0, "atoms around the guest (x y z from it, Å)": "Si -1.16 0.72 2.10; Si -1.16 -0.78 -2.11; Si 1.24 0.74 -2.09; Si 2.35 -1.01 -0.14; Si 1.23 -0.95 2.07; Si 0.06 -2.70 0.02; Si -2.40 1.33 -0.03; Si 0.03 2.75 0.02; Si -2.40 -1.38 0.01; Si 2.50 1.44 0.04; Ti -1.16 2.05 -2.13; Ti 1.23 2.00 2.14; Ti 1.25 -2.08 -2.11; Ti -1.21 -2.10 2.14"}, "path": {"about": "Energies here are r²SCAN's with the quicker settings, over form A, which is the lowest with the final ones. These hops can be repeated without end, and each round advances the guest by 2.96 Å along [0 1 1] on average.", "forms": {"A": {"energy, eV": 0.0, "form": "The guest is on a site of Ti, 0.01 Å from its centre. Empty site: Ti (3.2 Å from the guest)."}, "B": {"energy, eV": 0.27, "form": "The guest is on a site of Ti, 0.01 Å from its centre. Empty site: Ti (4.9 Å from the guest)."}, "C": {"energy, eV": 0.57, "form": "The guest is on a site of Ti, 0.08 Å from its centre. Empty site: Ti (4.7 Å from the guest)."}, "D": {"energy, eV": 0.29, "form": "The guest is on a site of Ti, 0.03 Å from its centre. Empty site: Ti (4.8 Å from the guest)."}}, "hops": [{"from": "A", "to": "B", "in which": "an atom of Ti moves 3.26 Å", "top, eV": 4.15}, {"from": "B", "to": "C", "in which": "an atom of Ti moves 3.25 Å", "top, eV": 4.15}, {"from": "C", "to": "D", "in which": "an atom of Ti moves 3.27 Å", "top, eV": 4.21}, {"from": "D", "to": "A", "in which": "an atom of Ti moves 3.25 Å", "top, eV": 3.95}, {"from": "A", "to": "A", "in which": "the guest moves 3.21 Å", "top, eV": 4.08}]}, "notes_on_the_results": {"doubts": ["A host atom's hop limits the path, and atoms can take wrong sites well under its top. Cycles with two host atoms on wrong sites weren't tried, so the barrier is an upper bound."]}, "run_times": ["r²SCAN relaxation of the perfect supercell, in our DFT code (96 atoms): 31 s on 16 vCPUs (AMD EPYC).", "r²SCAN single points at the full cutoff, on the fine mesh with a search for lower electronic states, and on the coarse mesh, in our DFT code, 10 runs (95 to 96 atoms): 315 to 579 s each on 16 vCPUs (AMD EPYC).", "single points in PBEsol, RPBE, optB86b-vdW, in our DFT code, 4 runs (95 to 96 atoms): 58 to 456 s each on 8 vCPUs (AMD EPYC).", "relaxations of a reference crystal or molecule in each functional, in our DFT code, 8 runs (2 to 8 atoms): 6 to 98 s each on 8 vCPUs (AMD EPYC).", "a search for forms and paths with the learned potential PET-OMat-S 1.0, which only proposes structures (95 atoms): 454 s on 8 vCPUs (AMD EPYC).", "a stretch of the search for the lowest path, which is many r²SCAN relaxations and elastic bands, in our DFT code (95 atoms): 2,269 s on 16 vCPUs (AMD EPYC).", "a search for single sites' forms with the learned potential PET-OMat-S 1.0, which only proposes structures, 2 runs (95 to 96 atoms): 32 to 209 s each on 4 vCPUs (AMD EPYC).", "r²SCAN relaxations of one site, in our DFT code, 2 runs (95 to 96 atoms): 86 to 107 s each on 8 vCPUs (AMD EPYC)."]}